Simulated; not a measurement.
{"formula": "RbLiFe2Cl8", "space_group": "C2/m", "property": "electric field gradients and quadrupole couplings", "method": {"name": "r²SCAN+U+rVV10 (U = 2.5 eV on Fe)", "program": "dft", "known_error": "In our tests on 74 crystals, none a known magnet or with a U, 83 quadrupole couplings lay typically 10% from the measured ones, but small ones can be far off, and in four salts with nearly degenerate d orbitals Fe's Mössbauer splittings were mostly 1.6 to 3 times too large."}, "notes": ["The gradients are for atoms at rest. Vzz is the tensor's principal value of largest size. A coupling is the size of eQVzz/h, for the isotope's tabulated quadrupole moment Q (Stone, IAEA, INDC(NDS)-0833, 2021). A site's number counts its element's sites in the structure's order.", "The gradients are those of the magnetic state, whose order, uneven filling of the orbitals or slight distortion can give a site a gradient or an asymmetry that the structure's symmetry forbids. Where it makes a site's atoms differ, the largest is given. An NQR line leaves out the hyperfine field of that order, which would split it.", "The remaining notes are on the crystal's structure and ground state.", "In our tests on five chlorides and bromides, the gap in r²SCAN with a U was up to 1.5 eV too narrow.", "r²SCAN+U+rVV10 can choose the wrong magnetic order, or give one to a crystal that really has none."], "caution": "Some of these results are doubtful; see the notes after them.", "structure": {"cell": {"a": 10.13, "b": 7.153, "c": 9.167, "beta": 100.13}, "sites": [["Rb", "2a", 0, 0, 0], ["Li", "2c", 0, 0, 0.5], ["Fe", "4i", 0.3985, 0, 0.709], ["Cl", "4i", 0.2467, 0, 0.5063], ["Cl", "4i", 0.3196, 0, 0.9184], ["Cl", "8j", 0.0291, 0.2503, 0.7075]], "relaxed_in": "r²SCAN+U+rVV10 (U = 2.5 eV on Fe)", "starting_structure": "a calculated one from the Alexandria database"}, "values": {"sites": {"Rb": {"Vzz_1e21_V_per_m2": -4.27, "asymmetry": 0.61, "isotope": "87Rb", "quadrupole_coupling_size_MHz": 13.8, "highest_NQR_line_MHz": 7.31}, "Li": {"Vzz_1e21_V_per_m2": 0.037, "asymmetry": 0.98, "isotope": "7Li", "quadrupole_coupling_size_MHz": 0.036, "highest_NQR_line_MHz": 0.02}, "Fe": {"Vzz_1e21_V_per_m2": -1.67, "asymmetry": 0.05}, "Cl1": {"Vzz_1e21_V_per_m2": 10.5, "asymmetry": 0.28, "Vzz_axis": "towards a neighbouring Fe", "isotope": "35Cl", "quadrupole_coupling_size_MHz": 20.8, "highest_NQR_line_MHz": 10.6}, "Cl2": {"Vzz_1e21_V_per_m2": 10.0, "asymmetry": 0.11, "Vzz_axis": "towards a neighbouring Fe", "isotope": "35Cl", "quadrupole_coupling_size_MHz": 19.8, "highest_NQR_line_MHz": 9.9}, "Cl3": {"Vzz_1e21_V_per_m2": 10.2, "asymmetry": 0.12, "Vzz_axis": "towards a neighbouring Fe", "isotope": "35Cl", "quadrupole_coupling_size_MHz": 20.1, "highest_NQR_line_MHz": 10.1}}}, "ground_state": {"method": "r²SCAN+U+rVV10", "program": "dft", "energy_above_hull_meV_per_atom": 26, "magnetic_order": "antiferromagnetic"}, "notes_on_the_results": {"notes": ["By Löwdin's projections, Cl1's p orbital along the axis of Vzz holds 1.75 electrons, and the two across it 1.91 each on average; Cl2's p orbital along the axis of Vzz holds 1.75 electrons, and the two across it 1.91 each on average; Cl3's p orbital along the axis of Vzz holds 1.76 electrons, and the two across it 1.92 each on average. These counts move charge from anions to cations, so they compare only between sites with like neighbours, and to about 0.03 electron. In our tests an imbalance of under 0.2 electron followed the gradient poorly.", "Where the asymmetry is near 1, Vzz's sign and axis say little."]}, "run_times": {"this_property": ["r²SCAN+U+rVV10 single point with electric field gradients (24 atoms, 64 k-points, spin-polarised): 56 s on 16 vCPUs (Intel Xeon).", "r²SCAN+U+rVV10 single point (24 atoms, 64 k-points, spin-polarised): 2.3 min on 16 vCPUs (Intel Xeon).", "Together these used 52 vCPU-minutes."]}}